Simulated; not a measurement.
{"formula": "C14H14N8NiO2", "space_group": "P2_1/c", "property": "Bader charges", "method": {"name": "r²SCAN+rVV10, with Bader's analysis of the density", "program": "our DFT code", "known_error": "In our tests on over 100 crystals, our DFT code's and VASP's mean charges of an element differed by 0.01 e in the median, and by about 0.3 e at most, in perchlorates, where our DFT code's match a calculation with all the electrons."}, "notes": ["Sites are numbered by element in the order of the structure's list, and are given only where an element's atoms differ by 0.05 e or more.", "A Bader charge is not an oxidation state: in a salt it's usually smaller, and in an alloy it also counts how the atoms share the space.", "Our own script averages the atoms' charges, and gives any maximum of the density on a bond between two like atoms of a non-metal or metalloid to those atoms.", "The remaining notes are on the crystal's structure and ground state.", "r²SCAN makes azides too stable beside N₂. So an azide can seem stable though the real one would release energy by giving off N₂.", "Without a U, the gap in r²SCAN+rVV10 of a compound with moments on an open d shell can be several times too narrow.", "r²SCAN+rVV10 can choose the wrong magnetic order, or give one to a crystal that really has none."], "caution": "The crystal's structure or ground state is in some doubt; see the notes after the results.", "values": {"mean_charges_e": {"Ni": 1.29, "C": 0.28, "O": -1.19, "N": -0.51, "H": 0.09}, "charges_of_unlike_sites_e": {"C1": 0.56, "C2": -0.01, "C3": 0.53, "C4": -0.03, "C5": -0.01, "C6": -0.08, "C7": 1.03, "N1": -0.24, "N2": -0.23, "N3": -0.26, "N4": -1.31, "H1": 0.09, "H2": 0.08, "H3": 0.09, "H4": 0.05, "H5": 0.06, "H6": 0.13, "H7": 0.09}, "mean_basin_volumes_Å3": {"Ni": 8.9, "C": 9.7, "O": 18.3, "N": 12.6, "H": 5.9}}, "structure": {"cell": {"a": 11.571, "b": 8.268, "c": 7.712, "beta": 93.9}, "sites": [["Ni", "2a", 0, 0, 0], ["C", "4e", 0.1226, 0.181, 0.5219], ["C", "4e", 0.203, 0.0642, 0.4844], ["C", "4e", 0.2409, 0.115, 0.9366], ["C", "4e", 0.3059, 0.1113, 0.4163], ["C", "4e", 0.326, 0.2234, 0.8957], ["C", "4e", 0.3715, 0.685, 0.904], ["C", "4e", 0.3921, 0.5108, 0.8628], ["O", "4e", 0.4752, 0.0322, 0.2851], ["N", "4e", 0.0507, 0.5985, 0.2729], ["N", "4e", 0.079, 0.7213, 0.2133], ["N", "4e", 0.1099, 0.6606, 0.6444], ["N", "4e", 0.1391, 0.1614, 0.9947], ["H", "4e", 0.0417, 0.1461, 0.5736], ["H", "4e", 0.1832, 0.5618, 1.0047], ["H", "4e", 0.2522, -0.014, 0.9211], ["H", "4e", 0.291, 0.7235, 0.833], ["H", "4e", 0.3599, 0.7011, 0.0423], ["H", "4e", 0.4055, 0.1796, 0.8457], ["H", "4e", 0.4431, 0.7412, 0.3651]], "relaxed_in": "r²SCAN+rVV10", "starting_structure": "a measured one from the Crystallography Open Database"}, "ground_state": {"method": "r²SCAN+rVV10", "program": "our DFT code", "energy_above_hull_meV_per_atom": 283, "magnetic_order": "ferromagnetic", "kind_of_order_is_decided_in_this_method": false}, "notes_on_the_results": {"notes": ["The remaining notes are on the crystal's structure and ground state.", "Its volume ends 7% smaller than in the measured structure from which it began. The calculation leaves out thermal and zero-point expansion.", "The magnetic order is undecided, since the lowest states are too close to rank with confidence."]}, "run_times": {"this_property": ["Our DFT code, r²SCAN+rVV10 single point with Bader charges (78 atoms, 60 k-points, spin-polarised): 2.3 min on 16 vCPUs (AMD EPYC)."]}}